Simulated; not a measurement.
{"formula": "BaNb2O6", "space_group": "Pbam", "property": "point defect", "of": {"defect": "Nb vacancy"}, "method": {"name": "HSE06 supercell at one k-point, with the atoms held where r²SCAN left them after a search in PBEsol, and corrected for its size", "program": "VASP 6.6.1, with our DFT code for the band gap and the permittivities, and pydefect 0.10.1 for the correction", "known_error": "This sort of defect wasn't checked systematically, but donors' levels deeper than 0.1 eV were 0.3 eV from measured ones on average, and anion vacancies' 0.5 eV."}, "notes": ["Charges from +3 to −5 were calculated, in a supercell of 72 atoms whose images lie 9.9 Å apart. There, at one mean-value k-point, away from Γ, VASP relaxed 92 defect structures with PBEsol, and then, with r²SCAN, the best at each charge that the defect held. A relaxation stops, often at its first step in the second functional, once it is predicted to gain under 4 meV more in the first or 8 meV in the second, and that gain is counted. One that runs out of steps may have up to 50 meV left. The size correction (after Kumagai and Oba) uses a static permittivity of 17 to over 200 by axis.", "Each charge's spin was chosen at a k-point that splits degenerate levels, and in PBEsol unless another came close there, so a higher one may be the true one. Only the nearest neighbours are listed, so longer bonds may be left out.", "In such a compound of Nb, HSE06's gap may be too wide as well as too narrow, and the levels' depths err with it.", "The remaining notes are on the crystal's structure and ground state.", "A measured crystal that otherwise matches it is reported with a distortion to a lower symmetry, which the calculated one lacks.", "In a wide-gap oxide of Ti, V, Nb, Ta, Mo or W, the gap in r²SCAN is typically 0 to 15% below the measured edge of absorption, by our tests."], "caution": "Some of these results are doubtful; see the notes after them.", "values": {"host_band_gap_eV": 4.08, "stable_charges": null, "transition_levels": [{"charges": "+3/+2", "above_valence_band_eV": 0.96, "below_conduction_band_eV": 3.12}, {"charges": "+2/0", "above_valence_band_eV": null, "below_conduction_band_eV": null}, {"charges": "0/-2", "above_valence_band_eV": 2.0, "below_conduction_band_eV": 2.08}, {"charges": "-2/-5", "above_valence_band_eV": 2.0, "below_conduction_band_eV": 2.08}]}, "structure": {"cell": {"a": 6.13, "b": 10.47, "c": 3.897}, "sites": [["Ba", "2a", 0, 0, 0], ["Nb", "4h", 0.0447, 0.3483, 0.5], ["O", "4g", 0.0925, 0.3483, 0], ["O", "4h", 0.1136, 0.8048, 0.5], ["O", "4h", 0.1955, 0.5397, 0.5]], "relaxed_in": "r²SCAN", "starting_structure": "a measured one from the Crystallography Open Database"}, "ground_state": {"method": "r²SCAN", "program": "our DFT code", "energy_above_hull_meV_per_atom": 0, "magnetic_order": "none"}, "notes_on_the_results": {"notes": ["VASP then ran HSE06 on nine of the defect's structures and on the perfect cell, with the atoms held. Those are the states that were stable in r²SCAN or might become so, and the hybrid hasn't tested any other charge. The valence-band top is the perfect cell's highest level, moved by r²SCAN's step from its k-point to the true top, and the gap of 4.1 eV is HSE06's by our DFT code.", "The study in r²SCAN has these doubts. The closed shell at a charge of +1 came out unstable beside a stable open one, from whose structure it wasn't started. So a lower form or spin of it may have been missed, and its energy and levels aren't settled. The hybrid ran only on its structures, so a level beside a charge of +1 isn't settled here either.", "As the Fermi level rises through the gap, the defect's charge seems to go from +3 to +2, then 0, then −2, then −5. (+3/+2) lies 0.96 eV above the valence-band top and 3.12 eV below the conduction-band bottom. (+2/0) isn't settled, and came out 1.01 eV above the valence-band top and 3.06 eV below the conduction-band bottom. It takes more than one electron at once (negative U), and there the charge +1 lies 0.80 eV higher. (0/−2) lies 2.00 eV above the valence-band top and 2.08 eV below the conduction-band bottom. It takes more than one electron at once, but there the charge −1 lies 0.05 eV higher, so near that a negative U isn't shown. (−2/−5) lies 2.00 eV above the valence-band top and 2.08 eV below the conduction-band bottom. It takes more than one electron at once (negative U), and there the charge −3 lies 0.03 eV higher and −4 lies 0.43 eV higher.", "Counting from the valence-band top, the study from r²SCAN's energies, in the same gap, has (+3/+2) at 0.81 eV; (+2/0) at 1.07 eV; (0/−5) at 1.93 eV. Not all of that study's levels are settled.", "At a charge of −5, its 6 nearest O (at first 1.87 to 2.21 Å away) move by 0.2 to 0.4 Å outwards. At a charge of −2, with one unpaired electron and 93% of the atoms' spin on two O, one O atom nearby moves 1.2 Å, and then has 1 O at 1.34 Å. At a charge of 0, with one unpaired electron and 95% of the atoms' spin on three O, one O atom nearby moves 1.7 Å, into the empty site, and then has 2 O at 1.34 to 1.38 Å. At a charge of +2, with one unpaired electron and 82% of the atoms' spin on three O, one O atom nearby moves 1.9 Å, into the empty site, and then has 2 O at 1.30 to 1.58 Å, while one other O atom moves 1.8 Å, and 4 atoms have between them formed 3 O–O bonds of 1.30 to 1.58 Å. At a charge of +3, with two unpaired electrons and 76% of the atoms' spin on two O, one O atom nearby moves 1.6 Å, and then has 1 O at 1.28 Å, while 3 other O atoms move 0.9 to 1.1 Å, and 6 atoms have between them formed 3 O–O bonds of 1.28 to 1.49 Å.", "At a charge of −1, HSE06 leaves a force of 2.1 eV/Å, net of any in the perfect cell, on an atom of a localised state that misses being stable by 0.05 eV, so that state might gain up to some tenths of an eV by relaxing.", "At a charge of −3 or above, the vacancy's holes can bond the anions around it in many ways. So further starting structures brought those anions together, or moved one towards the empty site. The most promising new structures, if any, were also relaxed in r²SCAN, and count where it finds them clearly lower. A still lower one isn't ruled out. At a charge of −5 the correction for the cell's size is 1.6 eV. It takes the charge as a point, and hasn't been tested here at so high a charge, so what rests on that state is less sure than usual.", "The remaining notes are on the crystal's structure and ground state.", "The crystal's relaxation began in space group P2_1/c with 18 atoms in the primitive cell, and ended within 0.03 Å of the higher symmetry of space group Pbam."]}, "run_times": {"this_property": ["Our DFT code, r²SCAN single point (18 atoms, 36 k-points): 12 s on 4 vCPUs (AMD EPYC).", "Our DFT code, r²SCAN single point (18 atoms, 150 k-points): 9 s on 16 vCPUs (AMD EPYC).", "Our DFT code, HSE06 single point with band energies (18 atoms, 30 k-points, bands at 3 k-points): 81 s on 16 vCPUs (Intel Xeon).", "Our DFT code, r²SCAN single point with band energies (18 atoms, 84 k-points, bands at 4 k-points): 15 s on 4 vCPUs (AMD EPYC).", "Our DFT code, r²SCAN DFPT Γ-point phonons, permittivity and Born charges with their ground state (18 atoms, 36 k-points, further k-points of its own for the field's response): 37 s on 16 vCPUs (AMD EPYC).", "Our DFT code, r²SCAN DFPT Γ-point phonons with their ground state (18 atoms, 150 k-points): 2.1 min on 16 vCPUs (Intel Xeon).", "pydefect, finite-size charge corrections, 108 runs: 2 to 4 s each on 4 vCPUs, summing to 5.2 min.", "Its runs, timed or not, include those on the perfect crystal, and the semilocal search for the defect's structures."]}}